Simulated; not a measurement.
{"formula": "KGdTe4", "space_group": "P4/nbm", "property": "electronic permittivity and Born charges", "method": {"name": "HSE06 perturbation theory, with the ions held, on the structure from r²SCAN+rVV10, in its magnetic order and averaged over that order's domains", "program": "dft", "known_error": "In our tests of HSE06 on 15 magnetic insulators, beside four in which it gave no value or didn't finish, the electronic permittivity was typically 6% from the measured one, and no crystal's mean error was much over 10%, except in two compounds of Eu, whose values were 20 and 51% too high."}, "notes": ["The structure's stability wasn't tested in HSE06.", "The values leave out spin–orbit coupling.", "The remaining notes are on the crystal's structure and ground state.", "r²SCAN+rVV10 can choose the wrong magnetic order, or give one to a crystal that really has none."], "caution": "Some of these results are doubtful; see the notes after them.", "values": {"electronic_permittivity": null, "refractive_index": null, "principal_refractive_indices": null, "birefringence": null, "reflectance_below_the_gap": null, "electronic_polarisability_Å3_per_formula_unit": null, "electronic_permittivity_tensor": null, "born_charges_e": null}, "structure": {"origin_choice": 2, "cell": {"a": 6.85, "c": 8.642}, "sites": [["K", "2a", 0.25, 0.25, 0], ["Gd", "2b", 0.25, 0.25, 0.5], ["Te", "8m", 0.1056, 0.8944, 0.7147]], "relaxed_in": "r²SCAN+rVV10", "starting_structure": "a measured one from the Crystallography Open Database"}, "ground_state": {"method": "r²SCAN+rVV10", "program": "dft", "energy_above_hull_meV_per_atom": 0, "magnetic_order": "antiferromagnetic"}, "notes_on_the_results": {"notes": ["The numbers that follow are only as calculated, and are too unsure to count as results. The response to a field didn't converge with the k-points of our usual mesh, and a run on a finer one gave no result.", "Electronic permittivity ε∞, with the ions held: 10.04 in the plane of a and b and 4.58 along c, with a mean of 8.22. Well below the gap and above the vibrations, the mean gives a refractive index of 2.867, and the birefringence is 1.028, with the lower index for a field along c.", "Born charges in e, as means over directions: K +1.40 (principal values +1.13, +1.13 and +1.94), Gd +2.99 (principal values +1.66, +3.66 and +3.66), Te −1.10 (principal values −2.32, −1.02 and +0.04).", "Where the gap without exact exchange is narrow or closed, as it is here, HSE06's electronic permittivity can be far off.", "The remaining notes are on the crystal's structure and ground state.", "In r²SCAN+rVV10, a gap as narrow as this crystal's is often half the real one, or less."]}, "run_times": {"this_property": ["HSE06 single point (24 atoms, 16 k-points, spin-polarised): 2.4 min on 16 vCPUs (AMD EPYC).", "HSE06 DFPT permittivity and Born charges with their ground state (24 atoms, 16 k-points, spin-polarised): 4.6 h on 32 vCPUs (AMD EPYC).", "PBEsol single point (24 atoms, 16 k-points, spin-polarised): 22 s on 4 vCPUs (AMD EPYC).", "PBEsol single point (24 atoms, 75 k-points, spin-polarised): 21 s on 16 vCPUs (AMD EPYC).", "PBEsol single point with band energies, 3 runs (24 atoms, 75 k-points, spin-polarised): from 32 s (bands at 11 k-points) to 58 s (bands at 46 k-points) on 16 vCPUs (AMD EPYC), summing to 2.2 min.", "HSE06 DFPT permittivity and Born charges with their ground state, unfinished (24 atoms, 75 k-points, spin-polarised): 15 h on 32 vCPUs (AMD EPYC).", "Together these used 624 vCPU-hours."]}}